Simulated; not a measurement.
{"formula": "In2NpBr4Cl2", "space_group": "C2/m", "property": "relaxed structure and formation energy", "method": {"name": "r²SCAN+rVV10", "program": "dft", "known_error": "On compounds of Pa to Cm in our tests, with or without rVV10, it missed over 50 measured formation enthalpies by 0.07 to 0.08 eV per atom and 147 volumes by 2.2% on average."}, "notes": ["The values with spin–orbit coupling rest on a further run, with no atom moved and the spins started along c. All the others leave it out. With Pa to Cm we haven't tested the coupling's effect on the formation energy against measurement, and it can differ much between functionals and between programs.", "The hull is built from a list of measured and predicted phases of these elements, in the same method. Most of those were relaxed by a learned potential and then loosely by DFT, which in a few left the potential's cell as it was.", "In our tests the cohesive energies of Th to Cm missed by up to 1 eV per atom.", "The formation energy is relative to fcc In, α-Np, solid Br₂ and Cl₂ molecules.", "Our list of phases has no other structure of this formula, so none was compared.", "A partly filled 5f shell has several states in r²SCAN, and a calculation can end in one that is up to 0.1 eV per atom above the lowest, with another gap and another ranking of the magnetic orders.", "The moments on neptunium are the spins alone, without the orbital moment, which opposes the spin and is usually as large or larger. The real moments on neptunium, and their order, may be quite different, or they may vanish.", "Neptunium has no stable isotope, so this crystal is radioactive.", "r²SCAN+rVV10 can choose the wrong magnetic order, or give one to a crystal that really has none."], "caution": "Some of these results are doubtful; see the notes after them.", "structure": {"cell": {"a": 12.438, "b": 7.565, "c": 6.248, "beta": 97.43}, "sites": [["In", "4i", 0.317, 0, 0.7491], ["Np", "2a", 0, 0, 0], ["Br", "8j", 0.1115, 0.2575, 0.8024], ["Cl", "4i", 0.1528, 0, 0.3182]], "relaxed_in": "r²SCAN+rVV10", "before_relaxation": {"source": "a calculated one from the Alexandria database", "space_group": "C2/m", "cell": {"a": 13.323, "b": 7.831, "c": 7.026, "beta": 107.95}, "sites": [["In", "4i", 0.277, 0, 0.7835], ["Np", "2a", 0, 0, 0], ["Br", "8j", 0.093, 0.2471, 0.8215], ["Cl", "4i", 0.1687, 0, 0.3065]]}}, "values": {"formation_energy_eV_per_atom": -1.395, "energy_above_hull_meV_per_atom": 118, "cohesive_energy_eV_per_atom": 3.48, "band_gap_eV": 1.41, "gap_is_direct": true, "least_direct_gap_eV": 1.41, "density_g_per_cm3": 4.88, "volume_Å3_per_atom": 32.38, "magnetic_order": "ferromagnetic", "kind_of_order_is_decided_in_this_method": false, "net_moment_μB_per_formula_unit": 3.0, "formation_energy_with_spin_orbit_eV_per_atom": -1.388, "band_gap_with_spin_orbit_eV": 1.36, "dimensions_of_bonding": 3, "is_polar": false, "nearest_neighbours_Å": {"Np–Cl": 2.57, "Np–Br": 2.77, "In–Cl": 3.16}, "neighbours": {"In": "1 Cl at 3.16 Å and 4 Br (2 at 3.26 and 2 at 3.37 Å)", "Np": "2 Cl at 2.57 Å and 4 Br at 2.77 Å [NpCl₂Br₄ octahedron]", "Br": "1 Np at 2.77 Å and 2 In at 3.26 and 3.37 Å", "Cl": "1 Np at 2.57 Å and 1 In at 3.16 Å"}, "lowest_mixture_of_other_formulas": [{"formula": "NpCl3", "space_group": "P6_3/m", "share_of_atoms": 0.296, "formation_energy_eV_per_atom": -2.533, "structure_is_from": "the Materials Project"}, {"formula": "In2NpBr5", "space_group": "Pnma", "share_of_atoms": 0.296, "formation_energy_eV_per_atom": -1.352, "structure_is_from": "Alexandria"}, {"formula": "In7Br9", "space_group": "Pa-3", "share_of_atoms": 0.247, "formation_energy_eV_per_atom": -0.812, "structure_is_from": "the Materials Project"}, {"formula": "InBr3", "space_group": "C2/m", "share_of_atoms": 0.161, "formation_energy_eV_per_atom": -1.007, "structure_is_from": "the Materials Project"}], "energy_above_that_mixture_meV_per_atom": 118}, "notes_on_the_results": {"notes": ["DFT reaches this structure both by itself and after a learned potential has taken the relaxation's first steps. No distortion of lower symmetry was looked for, except any that an order of spins or orbitals brings, so the crystal may be unstable against one.", "A run with spin–orbit coupling can settle in several states, so it was started both afresh and from the saved density of a run without the coupling. The start from the density gives the values with the coupling, since it ended 168 meV per Np atom below the fresh start, which had a gap of 1.17 eV. These starts can't rule out a still lower state. Each run that read the density was on the DFT code, and its time includes a repeat of the run that saved it.", "The lowest orders that were compared lie within 1 meV per magnetic atom of each other, so in this method the crystal would order only below about 10 K, if at all, unless other pairs of spins couple more strongly.", "The crystal's relaxation moved far from the starting structure.", "Through its 4 Br and 1 Cl, In shares edges with 2 In and 1 Np, and corners with 3 Np. Through its 4 Br and 2 Cl, Np shares edges with 2 In, and corners with 6 In.", "The magnetic order is undecided, since the lowest states are too close to rank with confidence.", "The gap depends on the order: in r²SCAN+rVV10 and on the same k-points, another state, with opposed spins and no net moment, has a gap that is 0.10 eV wider.", "The band gap is direct, at the zone-boundary point k = (0.5, 0.5, −0.5). Both edges of the gap belong to the majority spin. The conduction bands are as low at the zone-boundary point k = (1, 0, −0.5), to within 0.01 eV. r²SCAN puts the filled 5f levels of neptunium too high and the empty ones too low, so the real gap may be much wider than r²SCAN's, as it was by 1.5 to 2 eV in our tests of three dioxides. Here k is in the reciprocal axes of the conventional cell."]}, "run_times": {"relaxation_and_ground_state": ["The learned potential PET-OMat, first guess at the structure, which DFT may not use (9 atoms): 11 s on 4 vCPUs (AMD EPYC).", "r²SCAN+rVV10 single point, 10 runs: from 54 s (9 atoms, 24 k-points, light settings) to 6.3 min (18 atoms, 12 k-points, spin-polarised, light settings) on 4 vCPUs (Intel Xeon), summing to 22 min.", "r²SCAN+rVV10 single point, 9 runs (spin-polarised, light settings): from 25 s (9 atoms, 60 k-points) to 73 s (18 atoms, 30 k-points) on 16 vCPUs, summing to 5.7 min.", "r²SCAN+rVV10 relaxation, 7 runs (spin-polarised): from 40 s (9 atoms, 24 k-points, 2 steps) to 9.2 min (9 atoms, 30 k-points, 22 steps) on 16 vCPUs (Intel Xeon), summing to 21 min.", "r²SCAN+rVV10 single point with band energies, 3 runs (9 atoms, 6×6×6 k-mesh, spin-polarised): from 56 s (bands at 78 k-points) to 78 s (bands at 15 k-points) on 16 vCPUs (Intel Xeon), summing to 3.4 min.", "r²SCAN+rVV10 single point with band energies (9 atoms, 24 k-points, bands at 16 k-points, spin-polarised): 91 s on 4 vCPUs (Intel Xeon).", "r²SCAN+rVV10+SOC single point with band energies, 2 runs (9 atoms, 24 k-points): 2.4 min (bands at 16 k-points) and 5.5 min (with a search for the band edges over many further k-points) on 16 vCPUs (Intel Xeon).", "r²SCAN+rVV10+SOC single point with band energies (9 atoms, 24 k-points, bands at 16 k-points): 5.9 min on 4 vCPUs (Intel Xeon).", "Together these used 12 vCPU-hours."]}}